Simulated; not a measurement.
{"formula": "Mg3CdCl8", "space_group": "R-3m", "property": "refractive index and optical absorption", "method": {"name": "r²SCAN+rVV10 by independent particles, moved to HSE06's gap, without excitons, local fields, phonons or spin–orbit coupling", "program": "dft", "known_error": "In our tests on 54 crystals with direct gaps over 1.2 eV, it missed the refractive index measured below the gap by 3% on average, while Abbe numbers were about a quarter too high, and absorption near the edge was often only half the measured."}, "notes": ["Local fields would lower the index and the absorption most for light polarised perpendicular to its layers. In our tests on four layered semiconductors, that index less the one within the layers was 0.2 to 0.6 too high, so a large birefringence may be half the real one, and a small one many times too small or of the wrong sign.", "The onsets rest on HSE06's gap, which is too narrow in such halides, and leave out excitons, which lower a real edge and so take back part of that error. In our tests on five, that gap lay from 1.5 eV under the measured edge of absorption to 0.3 above it.", "The remaining notes are on the crystal's structure and ground state.", "The gap of a halide in r²SCAN+rVV10 is typically 25 to 35% too narrow, by our tests."], "values": {"refractive_index_at_long_wavelengths": 1.74, "electronic_permittivity": 3.02, "refractive_index_at_589_nm": 1.76, "refractive_index_at_589_nm_by_polarisation": {"across c": 1.77, "along c": 1.74}, "birefringence_at_long_wavelengths": 0.032, "birefringence_at_589_nm": 0.034, "abbe_number": 49, "onset_of_direct_absorption_at_1_per_μm_eV": 5.92, "onset_above_band_gap_eV": 0.3, "onset_of_direct_absorption_at_10_per_μm_eV": 6.84, "direct_absorption_at_589_nm_per_μm": 0, "efficiency_of_an_ideal_solar_cell_0.5_μm_thick_by_direct_absorption_percent": 0.0}, "structure": {"cell": {"a": 7.364, "c": 17.52}, "sites": [["Mg", "9d", 0.5, 0, 0.5], ["Cd", "3b", 0, 0, 0.5], ["Cl", "6c", 0, 0, 0.2446], ["Cl", "18h", 0.1601, 0.8399, 0.0873]], "relaxed_in": "r²SCAN+rVV10", "starting_structure": "a calculated one from the Alexandria database"}, "ground_state": {"method": "r²SCAN+rVV10", "program": "dft", "energy_above_hull_meV_per_atom": 8, "magnetic_order": "none"}, "notes_on_the_results": {"notes": ["Every transition is moved up by 0.83 eV, which makes the least direct gap 5.66 eV, as in HSE06. The band gap in HSE06 is 5.62 eV, and without phonons nothing is absorbed between the two.", "The transition across r²SCAN+rVV10's least direct gap, at Γ, is forbidden or nearly so: its Kane energy 2|p|²/m is under 0.01 eV. The first transition at that point whose mean Kane energy is 1 eV or more lies 0.10 eV higher.", "Some polarisation reaches 1 per μm at 5.78 eV, and at 6.09 eV all of them do, a spread of 0.30 eV. By axis, it is first reached at 6.09 eV across c and 5.78 eV along c.", "Up to 13 eV, the mean ε₂, smoothed by 0.1 eV, has peaks of 1.6 at 8.0 eV, 5.6 at 10.1 eV, 5.7 at 11.6 eV and 5.7 at 12.3 eV.", "The remaining notes are on the crystal's structure and ground state.", "The crystal's relaxation began in space group C2/m with 12 atoms in the primitive cell, and ended within 0.03 Å of the higher symmetry of space group R-3m."]}, "run_times": {"this_property": ["HSE06 single point with band energies (12 atoms, 3×3×3 k-mesh, bands at 6 k-points): 20 s on 16 vCPUs (Intel Xeon).", "r²SCAN+rVV10 single point with independent-particle optics (12 atoms, 4×4×4 k-mesh, 105 bands, k·p interpolation between the k-points): 42 s on 4 vCPUs (Intel Xeon).", "r²SCAN+rVV10 single point with independent-particle optics (12 atoms, 4×4×4 k-mesh, 1 k-point for the optics, 30 empty bands): 18 s on 4 vCPUs (Intel Xeon).", "Together these used 9.3 vCPU-minutes."]}}